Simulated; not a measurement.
{"formula": "Na2In2RhO6", "space_group": "C2/m", "property": "relaxed structure and formation energy", "method": {"name": "r²SCAN", "program": "dft", "known_error": "On oxides and halides in our tests, it missed measured formation enthalpies by 0.07 eV per atom and volumes by 1% on average. Its competing phases and elements may have used any of our builds. Put on one zero, their energies agreed within 0.13 meV per atom in nine of ten, but about one magnetic run in fifty ended in another state."}, "notes": ["A learned potential took the relaxation's first steps, and DFT finished it. No distortion of lower symmetry was looked for, except any that an order of spins or orbitals brings, so the crystal may be unstable against one.", "The hull is built from a list of measured and predicted phases of these elements, in the same method. Most of those were relaxed by a learned potential and then loosely by DFT, which in a few left the potential's cell as it was.", "In our tests the cohesive energies of 22 transition metals missed by 0.4 eV per atom on average, and a compound carries its elements' errors in proportion.", "A label such as O1 counts that element's sites, in the structure's order.", "The formation energy is relative to bcc Na, tetragonal In, fcc Rh and O₂ molecules.", "Our list of phases has no other structure of this formula, so none was compared.", "Without a U, r²SCAN can turn an insulating oxide or halide with moments into a metal.", "The calculation leaves out spin–orbit coupling, which is strong on Rh, and can change or remove the moments, and with them the order and any gap.", "r²SCAN can give a metal moments that are too large, or that the real one lacks, and can choose the wrong order."], "caution": "Some of these results are doubtful; see the notes after them.", "structure": {"cell": {"a": 5.567, "b": 9.427, "c": 5.725, "beta": 107.77}, "sites": [["Na", "4g", 0, 0.1609, 0], ["In", "4h", 0, 0.3376, 0.5], ["Rh", "2c", 0, 0, 0.5], ["O", "4i", 0.244, 0, 0.2981], ["O", "8j", 0.2149, 0.1571, 0.6965]], "relaxed_in": "r²SCAN", "before_relaxation": {"source": "a calculated one from the Alexandria database", "space_group": "C2/m", "cell": {"a": 5.635, "b": 9.598, "c": 5.817, "beta": 107.29}, "sites": [["Na", "4g", 0, 0.1603, 0], ["In", "4h", 0, 0.3364, 0.5], ["Rh", "2c", 0, 0, 0.5], ["O", "4i", 0.2442, 0, 0.3019], ["O", "8j", 0.2129, 0.1578, 0.6969]]}}, "values": {"formation_energy_eV_per_atom": -1.563, "energy_above_hull_meV_per_atom": 65, "cohesive_energy_eV_per_atom": 4.24, "band_gap_eV": 0.0, "states_at_fermi_level_per_eV_per_atom": 0.09, "unenhanced_sommerfeld_coefficient_mJ_per_K2_per_mol_of_atoms": 0.22, "density_g_per_cm3": 5.51, "volume_Å3_per_atom": 13.0, "magnetic_order": "ferromagnetic", "kind_of_order_is_decided_in_this_method": false, "net_moment_μB_per_formula_unit": 1.0, "dimensions_of_bonding": 3, "is_polar": false, "nearest_neighbours_Å": {"Rh–O": 2.02, "In–O": 2.17, "Na–O": 2.38}, "neighbours": {"Na": "6 O (2 at 2.38, 2 at 2.39 and 2 at 2.61 Å) [NaO₆ octahedron, angles 77 to 102°]", "In": "6 O (2 at 2.17, 2 at 2.18 and 2 at 2.21 Å) [InO₆ octahedron, angles 78 to 100°]", "Rh": "6 O (4 at 2.02 and 2 at 2.03 Å) [RhO₆ octahedron, angles 86 to 94°]", "O1": "1 Rh at 2.03 Å, 2 In at 2.17 Å and 2 Na at 2.38 Å", "O2": "1 Rh at 2.02 Å, 2 In at 2.18 and 2.21 Å and 2 Na at 2.39 and 2.61 Å"}, "shortest_distances_of_other_pairs_Å": {"Na–Na": 3.03, "In–In": 3.06, "In–Rh": 3.18, "Na–Rh": 3.24, "Na–In": 3.31}, "lowest_mixture_of_other_formulas": [{"formula": "NaInO2", "space_group": "R-3m", "share_of_atoms": 0.727, "formation_energy_eV_per_atom": -1.88, "structure_is_from": "the Materials Project"}, {"formula": "RhO2", "space_group": "P4_2/mnm", "share_of_atoms": 0.273, "formation_energy_eV_per_atom": -0.956, "structure_is_from": "the Materials Project"}], "energy_above_that_mixture_meV_per_atom": 65}, "notes_on_the_results": {"notes": ["The states at the Fermi level are averaged over about 0.1 eV. Its bands overlap so little that this average may be what gives it most of them, so they and the Sommerfeld coefficient are only rough.", "Through its 6 O, Na shares edges with 3 Na, 4 In and 2 Rh, and corners with 4 In and 2 Rh. Through its 6 O, In shares edges with 4 Na, 3 In and 3 Rh, and corners with 4 Na. Through its 6 O, Rh shares edges with 4 Na and 6 In, and corners with 4 Na.", "The magnetic order is undecided, since the lowest states are too close to rank with confidence.", "Any gap is under 0.05 eV, as the valence and conduction bands touch or nearly do. They are at most 0.03 eV apart."]}, "run_times": {"relaxation_and_ground_state": ["The learned potential PET-MAD, first guess at the structure, which DFT may not use (11 atoms): 11 s on 4 vCPUs (Intel Xeon).", "r²SCAN single point, 2 runs (11 atoms): 10 s (192 k-points, light settings) and 20 s (64 k-points, spin-polarised) on 4 vCPUs (Intel Xeon).", "r²SCAN single point, 10 runs (spin-polarised): from 6 s (11 atoms, 192 k-points, light settings) to 57 s (22 atoms, 324 k-points) on 16 vCPUs (Intel Xeon), summing to 3.8 min.", "r²SCAN relaxation (11 atoms, 256 k-points, spin-polarised, 8 steps): 49 s on 16 vCPUs (Intel Xeon).", "r²SCAN single point with band energies, 5 runs (11 atoms, 648 k-points, spin-polarised): from 21 s (bands at 25 k-points) to 31 s (bands at 17 k-points) on 16 vCPUs (Intel Xeon), summing to 2.2 min.", "Together these used 1.9 vCPU-hours."]}}